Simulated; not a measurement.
{"formula": "Yb8Tl3", "space_group": "P-1", "property": "Bader charges", "method": {"name": "r²SCAN, with Bader's analysis of the density", "program": "our DFT code", "known_error": "In our tests on over 100 crystals, our DFT code's and VASP's mean charges of an element differed by 0.01 e in the median, and by about 0.3 e at most, in perchlorates, where our DFT code's match a calculation with all the electrons."}, "notes": ["Sites are numbered by element in the order of the structure's list, and are given only where an element's atoms differ by 0.05 e or more.", "A Bader charge is not an oxidation state: in a salt it's usually smaller, and in an alloy it also counts how the atoms share the space.", "Our own script averages the atoms' charges, and gives any maximum of the density on a bond between two like atoms of a non-metal or metalloid to those atoms.", "Electrons between the atoms, as in an electride, count as an atom's unless the density has a maximum there.", "The values leave out spin–orbit coupling.", "The remaining notes are on the crystal's structure and ground state.", "r²SCAN binds trivalent Yb too weakly, by about 0.6 eV for each Yb atom beyond its usual error, and divalent YbCl₂ by 0.4, in our tests against measurement. It also puts Yb's filled 4f levels too high, which narrows the gap of a compound of divalent Yb or closes it."], "caution": "The crystal's structure or ground state is in some doubt; see the notes after the results.", "structure": {"cell": {"a": 9.307, "b": 9.347, "c": 9.462, "alpha": 98.95, "beta": 101.22, "gamma": 119.66}, "sites": [["Yb", "2i", 0.0353, 0.7032, 0.1476], ["Yb", "2i", 0.0312, 0.7006, 0.7909], ["Yb", "2i", 0.1706, 0.1184, 0.386], ["Yb", "2i", 0.2016, 0.4945, 0.6158], ["Yb", "2i", 0.2687, 0.1552, 0.7934], ["Yb", "2i", 0.3798, 0.3988, 0.1441], ["Yb", "2i", 0.4188, 0.7673, 0.3916], ["Yb", "2i", 0.4624, 0.0619, 0.173], ["Tl", "1a", 0, 0, 0], ["Tl", "1h", 0.5, 0.5, 0.5], ["Tl", "2i", 0.1764, 0.8378, 0.5273], ["Tl", "2i", 0.3274, 0.6627, 0.9999]], "relaxed_in": "r²SCAN", "starting_structure": "a calculated one from the Materials Project"}, "values": {"mean_charges_e": {"Yb": 0.94, "Tl": -2.5}, "charges_of_unlike_sites_e": {"Yb1": 0.94, "Yb2": 0.86, "Yb3": 0.97, "Yb4": 1.01, "Yb5": 0.83, "Yb6": 1.0, "Yb7": 1.0, "Yb8": 0.9, "Tl1": -2.46, "Tl2": -2.62, "Tl3": -2.49, "Tl4": -2.48}, "mean_basin_volumes_Å3": {"Yb": 23.6, "Tl": 48.8}}, "ground_state": {"method": "r²SCAN", "program": "our DFT code", "energy_above_hull_meV_per_atom": 20, "magnetic_order": "none"}, "notes_on_the_results": {"notes": ["The remaining notes are on the crystal's structure and ground state.", "Spin–orbit coupling takes the ground state's density of states at the Fermi level from 0.86 to 4.27 per eV per atom. So large a change may come from a sharp peak, and is then unreliable."]}, "run_times": {"this_property": ["Our DFT code, r²SCAN single point with Bader charges (22 atoms, 180 k-points): 9.1 min on 16 vCPUs (Intel Xeon)."]}}